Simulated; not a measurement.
{"formula": "AcPuO4(OH)2", "space_group": "P-1", "property": "magnetic ground state among collinear orders", "method": {"name": "r²SCAN+U (U = 1 eV on Pu)", "program": "dft", "known_error": "Our tests don't give its error for the magnetic order of a compound of Np or Pu, and it can choose the wrong order, or give one to a crystal that really has none."}, "notes": ["The moments are spins alone, and a site's is that within a sphere whose radius is about 0.4 of its atom's shortest bond.", "A label such as O2 counts that element's sites, in the structure's order.", "The values with spin–orbit coupling rest on a further run, with no atom moved and the spins started along c. All the others leave it out. A small change in an actinide's spin doesn't show that the coupling matters little.", "The moments on plutonium are the spins alone, without the orbital moment, which opposes the spin and is usually as large or larger. The real moments on plutonium, and their order, may be quite different, or they may vanish.", "With spin–orbit coupling a gap in r²SCAN+U is usually too narrow, so it needn't be nearer the real one than the gap without."], "caution": "Some of these results are doubtful; see the notes after them.", "structure": {"cell": {"a": 4.743, "b": 6.593, "c": 4.625, "alpha": 68.39, "beta": 79.47, "gamma": 70.6}, "sites": [["Ac", "1a", 0, 0, 0], ["Pu", "1h", 0.5, 0.5, 0.5], ["O", "2i", 0.0709, 0.7709, 0.62], ["O", "2i", 0.2529, 0.5252, 0.2198], ["O", "2i", 0.4208, 0.2222, 0.7815], ["H", "2i", 0.0659, 0.3232, 0.295]], "relaxed_in": "r²SCAN+U (U = 1 eV on Pu)", "starting_structure": "a calculated one from the Alexandria database"}, "values": {"magnetic_order": "antiferromagnetic", "kind_of_order_is_decided_in_this_method": true, "net_moment_μB_per_formula_unit": 0.0, "site_moments_μB": {"Pu": [1.02, -1.02], "O2": [0.05, -0.05], "O3": [0.07, -0.07]}, "with_spin_orbit": {"sizes_of_spin_moments_μB": {"Pu": 0.95}}, "without_it_on_the_same_k_points": {"sizes_of_spin_moments_μB": {"Pu": 1.02}}, "list_of_orders": [{"order": "the ground state's order (spins opposed in none of the Pu–Pu pairs at 4.62 Å, none at 4.74 Å and all at 6.51 Å)", "energy_meV_per_magnetic_atom": -1.1}, {"order": "spins opposed in none of the Pu–Pu pairs at 4.62 Å, all at 4.74 Å and all at 6.51 Å", "energy_meV_per_magnetic_atom": -0.8}, {"order": "spins opposed in all of the Pu–Pu pairs at 4.62 Å, none at 4.74 Å and all at 6.51 Å", "energy_meV_per_magnetic_atom": -0.5}, {"order": "spins opposed in all of the Pu–Pu pairs at 4.62 Å, all at 4.74 Å and all at 6.51 Å", "energy_meV_per_magnetic_atom": -0.2}, {"order": "parallel spins", "energy_meV_per_magnetic_atom": 0}]}, "ground_state": {"method": "r²SCAN+U", "program": "dft", "energy_above_hull_meV_per_atom": 70}, "notes_on_the_results": {"notes": ["By their coarse meshes of k-points, the list's energies can be several meV off.", "The crystal's relaxation moved far from the starting structure.", "Spins are parallel out to 5.99 Å, and opposed in all of the Pu–Pu pairs at 6.51 Å and in all at 6.59 Å. The spins form alternating (010) layers, 5.9 Å apart.", "This is the lowest state found from 13 collinear starts. The list's distances and energies, per Pu, are from rougher runs with fewer k-points, on the structure relaxed from parallel spins. With the full k-points, and relaxed only where that promised a gain, this state lies 1.1 meV per Pu below parallel spins. Relaxing this order promised next to no gain, so its structure is the one to which the parallel start relaxed. The list leaves out further states, from 0.0 up.", "The electrons with a U may settle in several states, and this is the lowest that a search found in this cell."]}}